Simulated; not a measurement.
{"formula": "Ta2Nb3C4", "space_group": "C2/m", "property": "electric field gradients and quadrupole couplings", "method": {"name": "r²SCAN", "program": "dft", "known_error": "In our tests on 74 crystals, 83 quadrupole couplings of various elements lay typically 10% from the measured ones, and within 25% four times in five, though small ones can be far off."}, "notes": ["The gradients are for atoms at rest. Vzz is the tensor's principal value of largest size. A coupling is the size of eQVzz/h, for the isotope's tabulated quadrupole moment Q (Stone, IAEA, INDC(NDS)-0833, 2021). A site's number counts its element's sites in the structure's order.", "Spin–orbit coupling is left out, which can move the gradients at and beside Ta. In our tests it moved some heavy elements' by next to nothing, and Bi's in Bi₂Se₃ by over half."], "caution": "Some of these results are doubtful; see the notes after them.", "values": {"sites": {"Ta": {"Vzz_1e21_V_per_m2": -15.7, "asymmetry": 0.17, "isotope": "181Ta", "quadrupole_coupling_size_MHz": 1203, "highest_NQR_line_MHz": 257}, "Nb1": {"Vzz_1e21_V_per_m2": -3.73, "asymmetry": 0.17, "Vzz_axis": "towards a neighbouring C", "isotope": "93Nb", "quadrupole_coupling_size_MHz": 28.8, "highest_NQR_line_MHz": 4.79}, "Nb2": {"Vzz_1e21_V_per_m2": 3.23, "asymmetry": 0.39, "Vzz_axis": "towards a neighbouring C", "isotope": "93Nb", "quadrupole_coupling_size_MHz": 25.0, "highest_NQR_line_MHz": 4.11}, "C1": {"Vzz_1e21_V_per_m2": -0.17, "asymmetry": 0.92}, "C2": {"Vzz_1e21_V_per_m2": -0.38, "asymmetry": 0.24}}}, "structure": {"cell": {"a": 10.423, "b": 3.164, "c": 7.719, "beta": 120}, "sites": [["Ta", "4i", 0.3959, 0, 0.6084], ["Nb", "2a", 0, 0, 0], ["Nb", "4i", 0.2053, 0, 0.8045], ["C", "4i", 0.1994, 0, 0.3062], ["C", "4i", 0.3987, 0, 0.0999]], "relaxed_in": "r²SCAN", "starting_structure": "a calculated one from the Alexandria database"}, "ground_state": {"method": "r²SCAN", "program": "dft", "energy_above_hull_meV_per_atom": 33, "magnetic_order": "none"}, "notes_on_the_results": {"notes": ["By Löwdin's projections, Nb1's d orbitals hold 3.98 electrons, and dxy + dx²−y² − (dxz + dyz)/2 − dz² is −0.17, with z along the axis of Vzz; Nb2's d orbitals hold 4.04 electrons, and dxy + dx²−y² − (dxz + dyz)/2 − dz² is −0.12, with z along the axis of Vzz. These counts move charge from anions to cations, so they compare only between sites with like neighbours, and to about 0.03 electron. A positive imbalance makes Vzz more positive, but uneven p orbitals, which aren't counted, often outweigh it.", "At Ta, C1 and C2, a coarser mesh of k-points may change the gradient by up to a quarter, or by 0.04 × 10²¹ V/m² where it is small.", "Where the asymmetry is near 1, Vzz's sign and axis say little."]}, "run_times": {"this_property": ["r²SCAN single point with electric field gradients, 2 runs (9 atoms): 15 s (1,701 k-points) and 28 s (3,888 k-points) on 16 vCPUs (AMD EPYC).", "r²SCAN single point (9 atoms, 800 k-points): 9 s on 16 vCPUs (AMD EPYC).", "Together these used 14 vCPU-minutes."]}}